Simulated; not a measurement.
{"formula": "Yb4Mg3H14", "space_group": "P-62m", "property": "refractive index and optical absorption", "method": {"name": "r²SCAN by independent particles, moved to HSE06's gap, without excitons, local fields, phonons or spin–orbit coupling", "program": "dft", "known_error": "We have no test on compounds of ytterbium, and in our tests on 54 other crystals with direct gaps over 1.2 eV, it missed the refractive index measured below the gap by 3% on average."}, "notes": ["The onsets share the error of HSE06's gap. In our tests on two compounds of divalent ytterbium, HSE06's gap without spin–orbit coupling was 0.3 and 0.85 eV narrower than the measured one.", "HSE06 puts ytterbium's filled 4f levels too high, so a gap that starts from them is too narrow, and far too narrow with the coupling.", "Coordinates of k are in the reciprocal axes of the conventional cell.", "The remaining notes are on the crystal's structure and ground state.", "r²SCAN binds trivalent Yb too weakly, by about 0.6 eV for each Yb atom beyond its usual error, and divalent YbCl₂ by 0.4, in our tests against measurement.", "r²SCAN puts ytterbium's filled 4f states too high, so the real gap may be much wider than r²SCAN's.", "With spin–orbit coupling a gap in r²SCAN is usually too narrow, so it needn't be nearer the real one than the gap without."], "caution": "Some of these results are doubtful; see the notes after them.", "structure": {"cell": {"a": 6.115, "c": 6.712}, "sites": [["Yb", "2c", "1/3", "2/3", 0], ["Yb", "2e", 0, 0, 0.2339], ["Mg", "3g", 0.4383, 0, 0.5], ["H", "2d", "1/3", "2/3", 0.5], ["H", "3f", 0.7367, 0, 0], ["H", "3g", 0.7739, 0, 0.5], ["H", "6i", 0.382, 0, 0.2163]], "relaxed_in": "r²SCAN", "starting_structure": "a calculated one from the Materials Project"}, "values": {"refractive_index_at_long_wavelengths": 2.41, "electronic_permittivity": 5.81, "refractive_index_at_589_nm": 2.89, "refractive_index_at_589_nm_by_polarisation": {"across c": 2.88, "along c": 2.92}, "birefringence_at_long_wavelengths": 0.011, "birefringence_at_589_nm": 0.041, "abbe_number": null, "onset_of_direct_absorption_at_1_per_μm_eV": 2.39, "onset_above_band_gap_eV": 0.02, "onset_of_direct_absorption_at_10_per_μm_eV": 2.42, "direct_absorption_at_589_nm_per_μm": 0, "efficiency_of_an_ideal_solar_cell_0.5_μm_thick_by_direct_absorption_percent": 14.6}, "ground_state": {"method": "r²SCAN", "program": "dft", "energy_above_hull_meV_per_atom": 14, "magnetic_order": "none"}, "notes_on_the_results": {"notes": ["The shift to HSE06's gap, of 1.64 eV, is probably set by d or f levels. It would then be false for the other transitions, and this spectrum far from the real one.", "Every transition is moved up by 1.64 eV, which makes the least direct gap 2.39 eV, as in HSE06. The band gap in HSE06 is 2.37 eV, and without phonons nothing is absorbed between the two.", "The transition across r²SCAN's least direct gap, at a point near k = (0.39, 0.23, 0.5), is weak: its Kane energy 2|p|²/m is 0.22 eV, as a mean over polarisations (0.19 across c and 0.28 along c). That is summed over the 5 transitions within about 0.03 eV of the lowest. No transition at that point up to 3.0 eV higher has a mean Kane energy of 1 eV. But absorption is strong just above that gap, so the transition across the least direct gap doesn't describe the edge.", "Up to 9 eV, the mean ε₂, smoothed, has peaks of 11 at 2.9 eV and 7.7 at 7.7 eV.", "The mean index rises by 0.7951 from 656 to 486 nm, for an Abbe number of 2.4, which doesn't count, since the crystal absorbs at or near those wavelengths.", "Sunlight (AM1.5G) offers 8.0 mA/cm² above the band gap of 2.37 eV, of which a film 500 nm thick on a mirror, with no reflection at its front, absorbs 7.7. With only the radiative loss of a perfect absorber with that gap, a film's efficiency would be 14.6%. That is as uncertain as the absorption near the edge.", "The shift exceeds the gap that it corrects, so the strength of the absorption near the edge is uncertain. r²SCAN misplaces the f levels of Yb, so the transitions from or to them are unreliable.", "Spin–orbit coupling, which is left out, narrows the least direct gap by 0.55 eV, and may move the onsets by as much. The absorption at 589 nm could then be much stronger. A solar cell's efficiency could be far from this one."]}, "run_times": {"this_property": ["HSE06 single point with band energies (21 atoms, 100 k-points, bands at 7 k-points): 3.0 min on 16 vCPUs (AMD EPYC).", "r²SCAN single point with independent-particle optics, 2 runs (21 atoms, 6×6×6 k-mesh): 45 s (1 k-point for the optics, 46 empty bands) and 9.7 min (73 empty bands) on 4 vCPUs (AMD EPYC).", "Together these used 89 vCPU-minutes."]}}